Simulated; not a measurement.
{"formula": "TlSn2VF8", "space_group": "P-1", "property": "magnetic ground state among collinear orders", "method": {"name": "r²SCAN+U (U = 1 eV on V)", "program": "dft", "known_error": "On oxides and halides with a U in our tests, it told rightly whether a magnet has a net moment or is an antiferromagnet in 158 of 184, missed measured ordered moments by 0.3 μB on average, and gave an order to 10 of 11 that really have none. Its competing phases and elements may have used any of our builds. Put on one zero, their energies agreed within 0.13 meV per atom in nine of ten, but about one magnetic run in fifty ended in another state."}, "notes": ["The moments are spins alone, and a site's is that within a sphere whose radius is about 0.4 of its atom's shortest bond.", "The values with spin–orbit coupling rest on a further run, with no atom moved and the spins started along c. All the others leave it out.", "In our tests on five chlorides and bromides, the gap in r²SCAN with a U was up to 1.5 eV too narrow. We have tested no fluoride, whose gap may be several eV too narrow."], "caution": "Some of these results are doubtful; see the notes after them.", "structure": {"cell": {"a": 4.818, "b": 5.044, "c": 8.198, "alpha": 81.06, "beta": 87.14, "gamma": 91.22}, "sites": [["Tl", "1a", 0, 0, 0], ["Sn", "2i", 0.4707, 0.4514, 0.7393], ["V", "1b", 0, 0, 0.5], ["F", "2i", 0.1925, 0.8407, 0.3309], ["F", "2i", 0.2425, 0.8449, 0.6668], ["F", "2i", 0.2702, 0.3226, 0.453], ["F", "2i", 0.2478, 0.4242, 0.1083]], "relaxed_in": "r²SCAN+U (U = 1 eV on V)", "starting_structure": "a calculated one from the Alexandria database"}, "values": {"magnetic_order": "ferromagnetic", "kind_of_order_is_decided_in_this_method": false, "net_moment_μB_per_formula_unit": 2.0, "magnetisation_T": 0.12, "site_moments_μB": {"V": 1.54}, "with_spin_orbit": {"sizes_of_spin_moments_μB": {"V": 1.54}, "net_spin_moment_μB_per_formula_unit": 2.0}, "without_it_on_the_same_k_points": {"sizes_of_spin_moments_μB": {"V": 1.54}, "net_spin_moment_μB_per_formula_unit": 2.0}, "list_of_orders": [{"order": "spins opposed in none of the V–V pairs at 4.82 Å, none at 5.04 Å and all at 8.20 Å", "energy_meV_per_magnetic_atom": 0.0}, {"order": "parallel spins", "energy_meV_per_magnetic_atom": 0}, {"order": "spins opposed in all of the V–V pairs at 4.82 Å, all at 5.04 Å and none at 8.20 Å", "energy_meV_per_magnetic_atom": 0.1}, {"order": "spins opposed in none of the V–V pairs at 4.82 Å, all at 5.04 Å and all at 8.20 Å", "energy_meV_per_magnetic_atom": 0.1}]}, "ground_state": {"method": "r²SCAN+U", "program": "dft", "energy_above_hull_meV_per_atom": 46}, "notes_on_the_results": {"notes": ["By their coarse meshes of k-points, the list's energies can be several meV off.", "The lowest orders that were compared lie within 1 meV per magnetic atom of each other, so in this method the crystal would order only below about 10 K, if at all, unless other pairs of spins couple more strongly.", "Started from a learned potential's guess instead, DFT relaxes the crystal into another form, with space group P-1 and 16.89 Å³ per atom, which is 23 meV per atom lower, and which the energy above the hull doesn't count. That form is ferromagnetic, with moments of up to 1.52 μB within atomic spheres.", "The magnetic order is undecided, since the lowest states are too close to rank with confidence. One of them has opposed spins and no net moment, and the values are for another.", "This is the lowest state found from 13 collinear starts. The list's distances and energies, per V, are from rougher runs with fewer k-points, on the structure relaxed from parallel spins. With the full k-points, and relaxed only where that promised a gain, the best other state lies within 0.1 meV per V of it. The gap depends on the order: in r²SCAN+U and on the same k-points, another state, with opposed spins and no net moment, has a gap that is 0.10 eV wider. The list leaves out further states, from +0.2 up.", "The electrons with a U may settle in several states, and this is the lowest that a search found in this cell."]}}